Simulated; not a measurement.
{"formula": "WO3", "space_group": "P-42_1m", "property": "point defect", "of": {"defect": "Ni on W's site"}, "method": {"name": "DD-RSH-CAM supercell at one k-point, with the atoms held where r²SCAN left them after a search in PBEsol, and corrected for its size", "program": "VASP 6.6.1, with our DFT code for the band gap and the permittivities, and pydefect 0.10.1 for the correction", "known_error": "Only four levels of V to Ni in semiconductors were checked, which were 0.5 eV from measured ones on average and up to 1.2."}, "notes": ["Charges from −2 to −4 were calculated, in a supercell of 64 atoms whose images lie 10.7 Å apart. There, at one mean-value k-point, away from Γ, VASP relaxed 13 defect structures with PBEsol, and then, with r²SCAN, the best at each charge that the defect held. A relaxation stops, often at its first step in the second functional, once it is predicted to gain under 4 meV more in the first or 8 meV in the second, and that gain is counted. One that runs out of steps may have up to 50 meV left. The size correction (after Kumagai and Oba) uses a static permittivity of 11 to 32 by axis.", "Where Ni has a partly filled d or f shell, its levels are less sure, since its structures and spins are r²SCAN's, and a hybrid too can misplace such a shell.", "Only the nearest neighbours are listed, so longer bonds may be left out.", "The remaining notes are on the crystal's structure and ground state.", "The gap in r²SCAN is typically 20 to 30% too narrow, by our tests."], "caution": "Some of these results are doubtful; see the notes after them.", "values": {"host_band_gap_eV": 3.39, "stable_charges": null, "transition_levels": [{"charges": "0/-1", "above_valence_band_eV": null, "below_conduction_band_eV": null}, {"charges": "-1/-2", "above_valence_band_eV": null, "below_conduction_band_eV": null}, {"charges": "-2/-4", "above_valence_band_eV": 2.25, "below_conduction_band_eV": 1.14}]}, "structure": {"cell": {"a": 7.563, "c": 3.901}, "sites": [["W", "4e", 0.2309, 0.7309, 0.0599], ["O", "4e", 0.2437, 0.7437, 0.5093], ["O", "8f", 0.0057, 0.2509, 0.005]], "relaxed_in": "r²SCAN", "starting_structure": "a calculated one from the Materials Project"}, "ground_state": {"method": "r²SCAN", "program": "our DFT code", "energy_above_hull_meV_per_atom": 0, "magnetic_order": "none"}, "notes_on_the_results": {"notes": ["The perfect crystal gains by a distortion that a defect or a carrier set off in another calculation, so it is probably unstable at 0 K, and these numbers are for the undistorted form.", "VASP then ran DD-RSH-CAM on three of the defect's structures and on the perfect cell, with the atoms held. Those are the states that were stable in r²SCAN or might become so, and the hybrid hasn't tested any other charge. The valence-band top is the perfect cell's highest level, moved by r²SCAN's step from its k-point to the true top, and the gap of 3.4 eV is DD-RSH-CAM's by our DFT code. These values leave out spin–orbit coupling, which narrows the ground state's gap by 0.07 eV. DD-RSH-CAM's share of exact exchange falls from 100% at short range to 19% at long range, which is the inverse of the crystal's electronic permittivity, and is half way between at 0.4 Å. Where a band edge is made of d levels whose shell isn't full, DD-RSH-CAM's gap can be far too wide: by 1 to 3 eV in the monoxides from MnO to NiO (Liu et al., 2020, J. Phys.: Condens. Matter 32, 015502). In our tests it is 0.7 eV too wide in TiO₂, whose shell is empty, and in LiCoO₂, whose cobalt has no moment, it is 6.5 eV where HSE06 gives 4.2.", "As the Fermi level rises through the gap, the defect's charge seems to go from 0 to −1, then −2, then −4. (0/−1) isn't settled: at a charge of 0, a further hole may well be held like the one before it, but this method can't show by how much. (−1/−2) isn't settled: at a charge of −1, a further hole may well be held like the one before it, but this method can't show by how much. (−2/−4) lies 2.25 eV above the valence-band top and 1.14 eV below the conduction-band bottom. It takes more than one electron at once (negative U), and there the charge −3 lies 1.67 eV higher. It isn't known whether the defect can turn positive.", "Counting from the valence-band top, the study from r²SCAN's energies, in HSE06's gap of 2.5 eV, has (0/−1) not settled; (−1/−2) not settled; (−2/−3) at 1.20 eV; (−3/−4) at 1.48 eV. That puts (−2/−3) 1.28 eV and (−3/−4) 0.99 eV below HSE06's conduction-band bottom. Not all of that study's levels are settled.", "At a charge of −4, with two unpaired electrons and 89% of the atoms' spin on one Ni, it has 6 O at 1.95 to 2.16 Å, where W had 6 O at 1.76 to 2.15 Å. At a charge of −2, with four unpaired electrons and 84% of the atoms' spin on one Ni and two O, it has 6 O at 1.85 to 2.11 Å, where W had 6 O at 1.76 to 2.15 Å.", "At a charge of −4, DD-RSH-CAM leaves a force of 2.5 eV/Å, net of any in the perfect cell, on an atom, so that state might gain up to some tenths of an eV by relaxing.", "Another form of this crystal is 4 meV per atom lower, so this one may be unstable to a distortion that this supercell can't hold."]}, "run_times": {"this_property": ["Our DFT code, r²SCAN DFPT permittivity and Born charges with their ground state (16 atoms, 72 k-points, further k-points of its own for the field's response): 33 s on 16 vCPUs (AMD EPYC).", "Our DFT code, RPA@r²SCAN dielectric matrix at one q-point with its ground state (16 atoms, 2 k-points, 931 empty bands, 150 eV screening cutoff): 13 s on 16 vCPUs (AMD EPYC).", "Our DFT code, DD-RSH-CAM single point (16 atoms, 54 k-points): 43 s on 16 vCPUs (AMD EPYC).", "Our DFT code, DD-RSH-CAM's screened stand-in single point with band energies (16 atoms, 54 k-points, bands at 1 k-point): 48 s on 16 vCPUs (AMD EPYC).", "Our DFT code, r²SCAN single point (16 atoms, 54 k-points): 10 s on 4 vCPUs (AMD EPYC).", "Our DFT code, HSE06 single point with band energies (16 atoms, 54 k-points, bands at 1 k-point): 31 s on 16 vCPUs (AMD EPYC).", "Our DFT code, r²SCAN single point with band energies (16 atoms, 108 k-points, bands at 4 k-points): 14 s on 4 vCPUs (AMD EPYC).", "Our DFT code, r²SCAN DFPT Γ-point phonons, permittivity and Born charges with their ground state (16 atoms, 72 k-points, further k-points of its own for the field's response): 56 s on 16 vCPUs (AMD EPYC).", "pydefect, finite-size charge corrections, 22 runs: 1 to 3 s each on 4 vCPUs (AMD EPYC), summing to 54 s.", "Its runs, timed or not, include those on the perfect crystal, and the semilocal search for the defect's structures."]}}